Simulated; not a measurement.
{"material": "Im-3m Cr(110) on P6₃/mmc MnBi(10-10)", "family": "joints between two conductors", "design": {"substrate": "MnBi", "film": "Cr", "fit": 1}, "method": "One abrupt interface between two stoichiometric slabs in vacuum, at 0 K, with the film strained to the substrate. Indices are on the axes of each space group's standard setting. Each crystal was relaxed beforehand in r²SCAN+rVV10 in VASP. The learned potential PET-MAD ranked its faces and endings, and with D3 chose the arrangement, and but for magnetic metals and some other magnets set the film's thinning and inner displacements and each slab's far face, which DFT holds as they are. r²SCAN+rVV10 in our DFT code (PAW, 480 eV, dipole correction) relaxed up to 6 Å on each side of the interface, and the same atoms of each slab alone, for up to three pairs of endings. The values are those of the pair with the highest work of separation less the cost of its two cuts, which is the potential's less what the bare slabs gain in DFT.", "check_against_measurements": {"summary": "The works were compared with published values for 30 pairs. The 6 pairs of solid elements, whose values rest on estimated surface energies, were 0.27 J/m² off (root mean square), but the 24 of a metal on a carbide, nitride or boride, mostly measured as liquid drops and then raised by 28% (the median by which the solid metals' calculated surface energies exceed their liquids' measured surface tensions), were 1.3 J/m² too high on average, and their differences hardly beat predicting none (1.15 against 1.26 J/m²). The work functions of 41 faces, nearly all of elements, were 0.31 eV off, and 0.11 eV too low on average. Works between other compounds, and the distance, are unchecked. About a fifth of the library was added after this comparison: most of its magnets, ordered alloys and semimetals, every crystal of over 24 atoms, and those with Pr, Nd or a noble gas.", "properties": {"work of separation": {"bar": "missed, with an error in a change of 1.18 J/m², against a bar of 0.45 and 1.44 for predicting no change", "least_change_taken_as_resolved": "1.45 J/m²"}, "contact potential": {"bar": "missed, with an error in a change of 0.41 eV, against a bar of 0.30 and 0.82 for predicting no change", "least_change_taken_as_resolved": "0.45 eV"}}}, "warnings": ["r²SCAN often makes a magnetic metal's moments too large, as it may MnBi's.", "r²SCAN makes chromium's moments several times too large, and its real order is a spin-density wave, so these values needn't be real chromium's.", "Only one relative direction of the two magnets' spins was tried.", "Chromium's calculated lattice constant is 2.3% over the measured one, so the strains aren't real chromium's.", "Nothing tests how far the two crystals would react in time, or whether this interface could be grown. Other faces, endings or oxygen contents can give very different values."], "substrate": {"formula": "MnBi", "space_group": "P6_3/mmc", "lattice_lengths_A": [4.28, 4.28, 5.998], "face": "(10-10)", "cells_in_the_ending": 1, "outer_planes_before_relaxing": "Bi, Mn₂ at 1.2 Å, Bi at 2.5 Å", "on_the_relaxed_bare_face": "each element's outermost atom lies at a depth of 0.0 Å for Bi and 1.3 Å for Mn", "bare_work_function_eV": 4.42}, "film": {"formula": "Cr", "space_group": "Im-3m", "lattice_lengths_A": [2.951, 2.951, 2.951], "face": "(110)", "cells_in_the_ending": 1, "outer_planes_before_relaxing": "Cr₂, Cr₂ at 2.1 Å", "space_group_note": "The group is that without the spins. The cell was relaxed in a magnetic order of lower symmetry.", "note": "The lattice lengths are the unstrained crystal's, and the bare levels the strained film's.", "bare_work_function_eV": 4.62}, "fit": "2 cells of Cr(110) on 1 of MnBi(10-10), with [1-10] along [1-210], in 25.7 Å² and 40 atoms; the film is strained by +2.6% and +1.6% in the plane and −2.3% along its normal", "values": {"work_of_separation_J_per_m2": 2.16, "shortest_distance_across_A": 2.76, "contact_potential_eV": 0.21}, "standard_errors": {}, "definitions": {"work_of_separation_J_per_m2": "The energy to part the interface into two relaxed slabs, with the film still strained.", "shortest_distance_across_A": "The shortest distance between an atom of the substrate and one of the film.", "contact_potential_eV": "The film's work function less the substrate's, on the bare faces that join."}, "search": ["the learned potential PET-MAD, with D3's dispersion, relaxed 32 placings, and has a work of separation of 2.65 J/m² for this one", "MnBi ends, before relaxing and in one cell of its face, in Bi, Mn₂ at 1.2 Å, Bi at 2.5 Å", "Cr ends, before relaxing and in one cell of its face, in Cr₂, Cr₂ at 2.1 Å", "the potential has no spin, and was given Ti in place of Mn and V in place of Cr", "in the search, magnetic MnBi kept its bulk's structure throughout", "in the search, magnetic Cr kept its bulk's structure throughout"], "other_endings": [], "bonding": "shortest distance across 2.76 Å (Cr–Bi, the film's atom first); contacts within 1.17 times their covalent radii and 0.7 Å of both atoms' shortest: Cr–Bi 15.6 per nm² at 2.76–3.08 Å, Cr–Mn 15.6 per nm² at 2.96–3.12 Å", "magnetism": ["bulk MnBi is ferromagnetic, with 4.0 µB on Mn and 3.9 µB for each formula unit, which came lowest from 6 collinear starts in VASP's r²SCAN before it was relaxed, by 113 meV for each magnetic atom; longer and non-collinear orders weren't tried, and the real crystal's may differ", "in our DFT code's spheres, which differ from VASP's, its magnetic atoms nearest the interface have 3.8 µB on Mn, against 4.2 µB on Mn at the bare face; inside the slab they have 4.1 µB on Mn", "bulk Cr is antiferromagnetic, with 2.7 µB on Cr, which came lowest from 3 collinear starts in VASP's r²SCAN before it was relaxed, by 293 meV for each magnetic atom; longer and non-collinear orders weren't tried, and the real crystal's may differ", "in our DFT code's spheres, which differ from VASP's, its magnetic atoms nearest the interface have 2.9 µB on Cr, against 3.1 µB on Cr at the bare face; inside the slab they have 2.6 µB on Cr", "Cr's cells are counted as magnetic ones, and its slab's moments needn't cancel", "with spins started as in the bulk, the joined cell has 30.6 µB, and its parts 31.5"], "moments_of_the_structures_atoms_bohr_magnetons": [-0.24, 4.21, 4.21, -0.17, -0.17, 4.07, 4.07, -0.17, -0.17, 4.12, 4.12, -0.2, -0.23, 3.85, 3.85, -0.06, 3.09, -3.09, 2.59, -2.58, 2.57, -2.57, 2.62, -2.61, 2.54, -2.65, 2.93, -2.93, 3.09, -3.09, 2.58, -2.58, 2.57, -2.57, 2.61, -2.61, 2.57, -2.65, 2.93, -2.93], "structure": {"cell_A": [[4.28, 0.0, 0.0], [0.0, 5.998, 0.0], [0.0, 0.0, 40.32]], "symbols": "Bi Mn Mn Bi Bi Mn Mn Bi Bi Mn Mn Bi Bi Mn Mn Bi Cr Cr Cr Cr Cr Cr Cr Cr Cr Cr Cr Cr Cr Cr Cr Cr Cr Cr Cr Cr Cr Cr Cr Cr", "substrate_atoms": 16, "positions_from_the_learned_potential_A": [[0.0, 1.5, 7.21], [2.14, 0.0, 8.45], [2.14, 3.0, 8.45], [4.28, 4.5, 9.68], [2.14, 1.5, 10.92], [4.28, 0.0, 12.15], [4.28, 3.0, 12.15], [2.14, 4.5, 13.39], [0.0, 1.5, 14.62], [2.14, 0.0, 15.86], [2.14, 3.0, 15.86], [4.28, 4.5, 17.1], [2.14, 1.5, 18.33], [0.0, 0.0, 19.57], [0.0, 3.0, 19.57], [2.14, 4.5, 20.8], [2.15, 1.5, 33.11], [0.01, 3.0, 33.11], [0.01, 1.5, 31.07], [2.15, 3.0, 31.07], [2.15, 1.5, 29.03], [0.01, 3.0, 29.03], [0.01, 1.5, 26.99], [2.15, 3.0, 26.99], [2.15, 1.5, 24.95], [0.01, 3.0, 24.95], [0.01, 1.5, 22.92], [2.15, 3.0, 22.92], [2.15, 4.5, 33.11], [0.01, 0.0, 33.11], [0.01, 4.5, 31.07], [2.15, 0.0, 31.07], [2.15, 4.5, 29.03], [0.01, 0.0, 29.03], [0.01, 4.5, 26.99], [2.15, 0.0, 26.99], [2.15, 4.5, 24.95], [0.01, 0.0, 24.95], [0.01, 4.5, 22.92], [2.15, 0.0, 22.92]], "relaxed_positions_A": [[0.0, 1.5, 7.21], [2.14, 0.0, 8.45], [2.14, 3.0, 8.45], [4.28, 4.5, 9.68], [2.14, 1.5, 10.92], [4.28, 0.0, 12.15], [4.28, 3.0, 12.15], [2.14, 4.5, 13.39], [0.0, 1.5, 14.62], [2.14, -0.01, 15.91], [2.14, 3.01, 15.91], [4.28, 4.5, 17.22], [2.14, 1.5, 18.44], [0.0, 0.18, 19.93], [0.0, 2.82, 19.93], [2.14, 4.5, 20.36], [2.15, 1.5, 32.92], [0.01, 3.0, 32.92], [0.01, 1.5, 30.88], [2.15, 3.0, 30.88], [2.15, 1.5, 28.84], [0.01, 3.0, 28.84], [0.01, 1.5, 26.77], [2.15, 3.0, 26.77], [2.15, 1.5, 24.71], [0.01, 3.0, 24.69], [0.01, 1.5, 22.58], [2.15, 2.96, 22.65], [2.15, 4.5, 32.92], [0.01, -0.0, 32.92], [0.01, 4.5, 30.88], [2.15, -0.0, 30.88], [2.15, 4.5, 28.84], [0.01, -0.0, 28.84], [0.01, 4.5, 26.77], [2.15, -0.0, 26.77], [2.15, 4.5, 24.68], [0.01, 0.0, 24.69], [0.01, 4.5, 22.56], [2.15, 0.04, 22.65]], "largest_force_eV_per_A": 0.064}, "run_times": ["structure search with the learned potential PET-MAD and D3 (40 atoms): 64 s on 16 vCPUs (Intel Xeon).", "r²SCAN+rVV10 relaxation of a slab in our DFT code, 4 runs (16 to 40 atoms): 60 to 1,329 s each on 16 vCPUs (AMD EPYC, Intel Xeon).", "r²SCAN+rVV10 single point of a slab in our DFT code, 3 runs (16 to 40 atoms): 42 to 197 s each on 16 vCPUs (AMD EPYC, Intel Xeon)."]}